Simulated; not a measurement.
{"formula": "Na3ScTi2Se6", "space_group": "C2/m", "property": "altermagnetism and spin splitting", "method": {"name": "r²SCAN", "program": "dft", "known_error": "Its classing of a given order agreed with a second analysis for all 137 antiferromagnets in our tests, so it is as sure as the calculated order and structure."}, "notes": ["These values belong to the calculated collinear order, which may well not be the real one, and another order would have others.", "The remaining notes are on the crystal's structure and ground state.", "r²SCAN can choose the wrong magnetic order, or give one to a crystal that really has none."], "caution": "The crystal's structure or ground state is in some doubt; see the notes after the results.", "values": {"is_altermagnet": false, "largest_spin_moment_within_a_sphere_μB": 0.83}, "structure": {"cell": {"a": 6.654, "b": 11.537, "c": 7.243, "beta": 108.14}, "sites": [["Na", "2a", 0, 0, 0], ["Na", "4g", 0, 0.3351, 0], ["Sc", "2d", 0, 0.5, 0.5], ["Ti", "4h", 0, 0.1697, 0.5], ["Se", "4i", 0.2297, 0, 0.7134], ["Se", "8j", 0.2403, 0.3301, 0.7167]], "relaxed_in": "r²SCAN", "starting_structure": "a calculated one from the Alexandria database"}, "ground_state": {"method": "r²SCAN", "program": "dft", "energy_above_hull_meV_per_atom": 10, "magnetic_order": "antiferromagnetic"}, "notes_on_the_results": {"notes": ["In the calculated order, spins are parallel out to 3.81 Å, and opposed in all of the Ti–Ti pairs at 3.92 Å. The real crystal's pattern can be another.", "It isn't an altermagnet, since a translation takes one spin's atoms to the other's, which makes the two spins' bands the same at every k-point. None of the orders that were searched is one.", "The remaining notes are on the crystal's structure and ground state.", "Without a U, the gap in r²SCAN of a compound with moments on an open d shell can be several times too narrow."]}}